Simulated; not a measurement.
{"formula": "C8H10F3N3O3", "space_group": "P-1", "property": "effective masses", "method": {"name": "r²SCAN+rVV10 without spin–orbit coupling or phonons, as the bare bands' conductivity masses, averaged over each edge's carriers at 300 K", "program": "The DFT code and BoltzTraP2 26.3.1"}, "notes": ["A carrier's mass is the harmonic mean over directions.", "The distance to the next band is the least at one k-point, among the states within 0.1 eV of the edge.", "A density-of-states mass gives the effective density of states at 300 K, and can lie under the conductivity mass where a band isn't parabolic.", "Values are capped at 50 mₑ. A heavier mass is only rough, and the interpolation's noise can make it far too light.", "Coordinates of k are in the reciprocal axes of the conventional cell.", "The remaining notes are on the crystal's structure and ground state.", "In a crystal of molecules, the gap in r²SCAN+rVV10 was typically 35 to 45% narrower than by G₀W₀ in our tests."], "values": {"electron_mass_mₑ": 6.9, "electron_masses_by_direction_mₑ": {"at 5° from a": 3.3, "at 9° from b": 8.6, "at 8° from the normal to the ab plane": 48}, "electron_density_of_states_mass_mₑ": 6.1, "effective_density_of_conduction_states_at_300_K_per_cm3": 3.8e+20, "conduction_bottom_at": "zone-boundary point k = (0.5, 0, −0.5)", "distance_to_the_next_conduction_band_eV": 0.0, "hole_mass_mₑ": 3.1, "hole_masses_by_direction_mₑ": {"at 12° from c": 1.4, "at 16° from the normal to the bc plane": 3.5, "normal to the ac plane": "over 50"}, "hole_density_of_states_mass_mₑ": 4.4, "effective_density_of_valence_states_at_300_K_per_cm3": 2.3e+20, "valence_top_at": "zone-boundary point k = (0.5, 0, 0)", "distance_to_the_next_valence_band_eV": 0.19}, "structure": {"cell": {"a": 4.751, "b": 10.64, "c": 10.865, "alpha": 107.39, "beta": 96.93, "gamma": 98.84}, "sites": [["C", "2i", -0.0074, 0.0801, 0.3252], ["C", "2i", 0.0854, 0.6908, 0.9213], ["C", "2i", 0.1221, 0.5416, 0.7149], ["C", "2i", 0.1438, 0.4006, 0.0724], ["C", "2i", 0.2041, 0.8237, 0.0222], ["C", "2i", 0.2204, 0.1906, 0.3058], ["C", "2i", 0.2285, 0.5212, 0.1792], ["C", "2i", 0.4511, 0.2687, 0.7155], ["H", "2i", 0.1126, 0.832, 0.1106], ["H", "2i", 0.1522, 0.9038, 0.9852], ["H", "2i", 0.1917, 0.4293, 0.5403], ["H", "2i", 0.256, 0.3827, -0.0101], ["H", "2i", 0.2505, 0.2199, 0.7342], ["H", "2i", 0.3923, 0.7294, 0.8079], ["H", "2i", 0.388, 0.7945, 0.2894], ["H", "2i", 0.4291, 0.588, 0.6095], ["H", "2i", 0.4394, 0.8403, 0.0463], ["H", "2i", 0.4153, 0.2918, 0.6247], ["O", "2i", 0.278, 0.3001, 0.3969], ["O", "2i", 0.3236, 0.1571, 0.2037], ["O", "2i", 0.4537, 0.6091, 0.1738], ["N", "2i", 0.0993, 0.5508, 0.2818], ["N", "2i", 0.2155, 0.6607, 0.8144], ["N", "2i", 0.2567, 0.5185, 0.6139], ["F", "2i", 0.1748, 0.87, 0.5896], ["F", "2i", 0.1281, 0.996, 0.371], ["F", "2i", 0.1828, 0.9952, 0.7883]], "relaxed_in": "r²SCAN+rVV10", "starting_structure": "a measured one from the Crystallography Open Database"}, "ground_state": {"method": "r²SCAN+rVV10", "program": "dft", "energy_above_hull_meV_per_atom": 228, "magnetic_order": "none"}, "notes_on_the_results": {"notes": ["Holes, whose edge lies at the zone-boundary point k = (0.5, 0, 0): 1.45 mₑ at 12° from c, 3.48 at 16° from the normal to the bc plane and 1100 normal to the ac plane, with a harmonic mean of 3.06. Their density-of-states mass, with all bands and valleys, is 4.37 mₑ. At the edge's own wavevector, the next band lies 0.42 eV lower. Among the states within 0.1 eV of the edge, that vertical distance falls to about 0.19 eV.", "The remaining notes are on the crystal's structure and ground state.", "Its volume ends 6% smaller than in the measured structure from which it began. The calculation leaves out thermal and zero-point expansion."], "on_the_method": {"known_error": "We have no test on crystals of molecules or on bands as narrow as its electrons' and holes', whose masses depend strongly on the functional, and whose real carriers often hop as small polarons."}}, "run_times": {"this_property": ["r²SCAN+rVV10 single point with band energies, 5 runs (54 atoms, 20 k-points): from 10 s (bands at 62 k-points) to 28 s (bands at 320 k-points) on 16 vCPUs (AMD EPYC), summing to 1.7 min.", "BoltzTraP2, band interpolation and Boltzmann transport (54 atoms, 4 bands, 497 irreducible k-points): 5 s on 4 vCPUs (AMD EPYC).", "Together these used 27 vCPU-minutes."]}}